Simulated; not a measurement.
{"material": "amorphous La₅₉Al₂₂Ti₁₁Nb₈ oxide", "nominal_atomic_percent": {"Al": 8.35, "La": 22.39, "Nb": 3.04, "O": 62.05, "Ti": 4.17}, "how_its_cells_were_made": "The learned potential PET-MAD-S 1.6 cooled 6 melts of about 100 atoms (starting temperature 3500 to 3800 K) at 76 to 84 K/ps, with its pressure corrected to DFT's, to 45% of their starting temperature, and then to 300 K in a few ps. VASP, in r²SCAN+rVV10 without spin, then relaxed each glass's atoms and volume at 0 K. Springs kept the hot anions from pairing. So fast a quench leaves more disorder than a real glass has, and the composition may really crystallise or unmix.", "cell": "Number 2 of 6. One cell's values scatter about the glass's.", "atoms_in_the_cell": {"Al": 9, "La": 22, "Nb": 3, "O": 62, "Ti": 4}, "structure": {"method": "A learned potential's quench, last relaxed in r²SCAN+rVV10 by our DFT code.", "cubic_cell_side_angstrom": 11.378, "positions_angstrom": {"Al": [[10.38, 10.0, 8.9], [0.53, 3.15, 5.66], [2.02, 11.15, 8.6], [8.06, 10.42, 6.42], [2.03, 11.29, 1.32], [0.89, 3.03, 0.83], [1.21, 7.93, 8.93], [9.56, 3.11, 11.16], [10.04, 8.81, 4.32]], "La": [[10.41, 9.13, 0.6], [9.69, 6.05, 6.82], [10.57, 0.99, 3.28], [4.59, 0.71, 3.46], [1.17, 4.68, 8.78], [10.05, 1.66, 7.73], [3.48, 2.81, 6.82], [7.58, 0.3, 11.04], [10.37, 5.3, 3.24], [6.88, 6.5, 0.57], [7.25, 3.82, 9.17], [7.17, 8.36, 8.78], [1.97, 6.7, 1.23], [7.24, 2.96, 5.6], [4.75, 8.24, 3.23], [5.66, 0.58, 7.96], [4.12, 5.81, 10.02], [3.95, 9.57, 10.71], [3.89, 9.33, 6.75], [5.3, 6.02, 6.87], [3.94, 2.13, 11.2], [1.75, 6.55, 5.46]], "Nb": [[7.2, 5.95, 3.89], [7.74, 9.61, 2.85], [1.76, 9.77, 4.05]], "O": [[9.18, 9.74, 7.62], [5.17, 4.42, 0.53], [3.16, 0.29, 7.31], [7.94, 0.79, 6.86], [8.62, 5.01, 4.82], [0.82, 6.88, 7.58], [0.24, 11.25, 8.51], [3.03, 5.13, 7.11], [4.78, 7.86, 8.49], [8.22, 1.57, 3.81], [3.54, 5.29, 3.06], [1.94, 6.77, 10.08], [1.25, 9.79, 0.81], [1.55, 1.45, 0.63], [3.79, 11.09, 1.21], [8.75, 7.47, 10.75], [6.43, 9.91, 6.96], [6.03, 1.83, 9.88], [3.64, 10.15, 4.41], [6.69, 3.7, 2.95], [5.74, 6.15, 2.55], [2.09, 3.19, 4.77], [4.17, 7.43, 0.51], [11.0, 6.59, 0.77], [9.16, 2.3, 1.3], [4.09, 7.46, 5.4], [5.16, 1.64, 5.54], [6.05, 10.31, 9.84], [8.75, 3.61, 7.37], [8.72, 10.87, 1.83], [5.7, 3.58, 7.47], [0.34, 3.13, 2.53], [8.91, 2.11, 9.9], [11.13, 8.59, 9.61], [2.15, 4.25, 0.99], [9.39, 10.47, 10.3], [7.02, 7.76, 4.19], [8.69, 9.89, 4.84], [10.74, 1.91, 5.3], [1.77, 0.17, 3.09], [3.84, 2.85, 2.51], [9.35, 8.42, 2.73], [6.29, 1.31, 1.54], [6.77, 8.76, 1.49], [0.91, 2.81, 7.36], [10.62, 7.31, 4.92], [8.31, 5.86, 2.33], [11.22, 3.55, 10.93], [3.19, 3.64, 9.57], [6.18, 10.32, 3.6], [2.21, 8.2, 3.15], [11.33, 4.78, 5.59], [3.11, 0.29, 9.91], [1.22, 5.57, 3.25], [11.19, 10.05, 3.83], [7.54, 6.79, 7.18], [5.92, 4.97, 4.95], [10.32, 5.57, 9.12], [8.69, 4.67, 11.18], [6.38, 5.97, 9.69], [1.62, 9.14, 5.77], [2.31, 9.34, 8.72]], "Ti": [[4.98, 4.35, 2.32], [2.22, 3.96, 3.03], [7.59, 2.26, 2.31], [9.88, 6.07, 10.77]]}}, "density": {"method": "The volume that VASP's r²SCAN+rVV10 gave after the learned potential's quench.", "known_error": "It was 4% from the measured density (root mean square) in 45 oxide glasses and dense films.", "g_per_cm3": 5.37}, "thermal_conductivity": {"method": "Calculated by the harmonic theory of Allen and Feldman, in r²SCAN+rVV10 without spin, by our plane-wave PAW DFT code. That relaxed the cell's atoms again at its volume, to 0.003 eV/Å, and found its force constants by perturbation theory, at 500 eV and Γ. They were interpolated to 4×4×4 wavevectors, with the long-ranged forces of the Born charges. A mode's diffusivity sums its couplings to the others by the heat flux, and we gave that sum's delta function a Gaussian's standard deviation of 0.98 meV, which is four spacings of the lower half of the modes. The modes have Bose–Einstein statistics, and the structure is frozen at every temperature. Anharmonicity, the long free paths of sound waves, any electrons' heat and a film's interfaces are left out.", "known_error": "It usually reads low, and it failed its check on films. For about 55 bulk oxide glasses at room temperature, it gave a median 0.8 of the measured value, and 0.65 to 1.1 for eight in ten. About a quarter of those were measured as diffusivities, which we multiplied by our own heat capacities. For 19 oxide and nitride films the median was 0.8 too, but that range was 0.5 to 1.6, and it predicted the changes between one laboratory's films no better than assuming none. In–Zn and In–Ga–Zn oxides read 0.45 to 0.75, and no oxide of Hf or Zr could be checked. Other temperatures are nearly unchecked, and the cold values can be much lower still, as Si₃N₄'s was at 100 K.", "at_300_k_w_per_m_k": 0.755, "along_x_y_and_z_at_300_k_w_per_m_k": [0.86, 0.725, 0.682], "by_temperature_w_per_m_k": {"100 K": 0.404, "150 K": 0.545, "200 K": 0.642, "250 K": 0.709, "300 K": 0.755, "400 K": 0.813, "500 K": 0.845, "600 K": 0.865}}, "dielectric_response": {"method": "Perturbation theory in r²SCAN+rVV10 by our DFT code, on a shifted 2×2×2 mesh, with the ions' part from the harmonic modes at Γ. One soft mode can dominate that part in a cell.", "known_error": "These weren't themselves checked against measurements. In 356 oxide cells both constants were a median 2% above those of a method in VASP, whose static constant erred by about 25% against measured oxides. That one was 1.6 to 1.8 times too high for five of nine films with much La or Zr, and only 0.4 to 0.6 of the four highest measured constants, those of Nb₂O₅, SrTa₂O₆, LaLuO₃ and a bismuth borate.", "electronic_dielectric_constant": 4.01, "static_dielectric_constant": 21.6, "mean_born_charges_e": {"Al": 2.71, "La": 4.1, "Nb": 5.19, "O": -2.37, "Ti": 4.16}}, "run_times": ["r²SCAN+rVV10 relaxation, perturbation theory with a field and Allen–Feldman sums in our DFT code (100 atoms): 625 s on 16 vCPUs (AMD EPYC)."]}